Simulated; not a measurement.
{"formula": "K4CdPu3O12", "space_group": "Im-3m", "property": "relaxed structure and formation energy", "method": {"name": "r²SCAN+U (U = 1 eV on Pu)", "program": "dft", "known_error": "On 18 oxides and halides of Np and Pu in our tests, each left out of the fit of its elements' energies, it missed measured formation enthalpies by 0.04 eV per atom on average, but, partly against estimated enthalpies, it put some halides 0.05 to 0.27 too low."}, "notes": ["A learned potential took the relaxation's first steps, and DFT finished it. No distortion of lower symmetry was looked for, except any that an order of spins or orbitals brings, so the crystal may be unstable against one.", "The values with spin–orbit coupling rest on a further run, with no atom moved and the spins started along c. All the others leave it out.", "The hull is built from a list of measured and predicted phases of these elements, in the same method. Most of those were relaxed by a learned potential and then loosely by DFT, which in a few left the potential's cell as it was.", "The energies of the metals with a U, and of O₂, F₂ and Cl₂, each have a shift that is fitted to measured formation enthalpies.", "The density takes Pu's mass number as 244.", "A label such as O1 counts that element's sites, in the structure's order.", "The formation energy is relative to bcc K, hcp Cd, Pu's fitted energy and O₂'s fitted energy.", "Our list of phases has no other structure of this formula, so none was compared.", "The moments on plutonium are the spins alone, without the orbital moment, which opposes the spin and is usually as large or larger. The real moments on plutonium, and their order, may be quite different, or they may vanish.", "Plutonium has no stable isotope, so this crystal is radioactive.", "The formation energy isn't corrected for spin–orbit coupling.", "In our tests on NpO₂ and PuO₂, the gap in r²SCAN+U was 0.9 to 1.4 eV too narrow (against the measured gaps in McCleskey et al., J. Appl. Phys. 113, 013515, 2013).", "r²SCAN+U can choose the wrong magnetic order, or give one to a crystal that really has none."], "caution": "Some of these results are doubtful; see the notes after them.", "structure": {"cell": {"a": 8.481}, "sites": [["K", "8c", 0.25, 0.25, 0.25], ["Cd", "2a", 0, 0, 0], ["Pu", "6b", 0, 0.5, 0.5], ["O", "12d", 0.25, 0, 0.5], ["O", "12e", 0.2728, 0, 0]], "relaxed_in": "r²SCAN+U (U = 1 eV on Pu)", "before_relaxation": {"source": "a calculated one from the Alexandria database", "space_group": "Im-3m", "cell": {"a": 8.563}, "sites": [["K", "8c", 0.25, 0.25, 0.25], ["Cd", "2a", 0, 0, 0], ["Pu", "6b", 0, 0.5, 0.5], ["O", "12d", 0.25, 0, 0.5], ["O", "12e", 0.2728, 0, 0]]}}, "values": {"formation_energy_eV_per_atom": -2.401, "energy_above_hull_meV_per_atom": 20, "band_gap_eV": 0.89, "density_g_per_cm3": 6.49, "volume_Å3_per_atom": 15.25, "magnetic_order": "ferromagnetic", "kind_of_order_is_decided_in_this_method": false, "net_moment_μB_per_formula_unit": 6.0, "band_gap_with_spin_orbit_eV": 0.84, "dimensions_of_bonding": 3, "is_polar": false, "nearest_neighbours_Å": {"Pu–O": 1.93, "Cd–O": 2.31, "K–O": 3.0}, "neighbours": {"K": "12 O at 3.00 Å [KO₁₂ cuboctahedron]", "Cd": "6 O at 2.31 Å [CdO₆ octahedron]", "Pu": "6 O (2 at 1.93 and 4 at 2.12 Å) [PuO₆ octahedron, uneven bonds]", "O1": "2 Pu at 2.12 Å (180° apart) and 4 K at 3.00 Å", "O2": "1 Pu at 1.93 Å, 1 Cd at 2.31 Å and 4 K at 3.00 Å"}, "shortest_distances_of_other_pairs_Å": {"K–Cd": 3.67, "K–Pu": 3.67}, "lowest_mixture_of_other_formulas": [{"formula": "K2Pu2O7", "space_group": "P-1", "share_of_atoms": 0.55, "formation_energy_eV_per_atom": -2.598, "structure_is_by_analogy": true}, {"formula": "K2PuO4", "space_group": "I4/mmm", "share_of_atoms": 0.35, "formation_energy_eV_per_atom": -2.456, "structure_is_from": "the Materials Project"}, {"formula": "CdO", "space_group": "Fm-3m", "share_of_atoms": 0.1, "formation_energy_eV_per_atom": -1.331, "structure_is_from": "the Materials Project"}], "energy_above_that_mixture_meV_per_atom": 20}, "notes_on_the_results": {"notes": ["Another state ties with parallel spins, which are shown by convention.", "Through its 6 O, Cd shares corners with 6 Pu. Through its 6 O, Pu shares corners with 2 Cd and 4 Pu (Pu–O–Pu 180°). That count leaves out K.", "The magnetic order is undecided, since the lowest states are too close to rank with confidence.", "The gap depends on the order: in r²SCAN+U and on the same k-points, another state, with opposed spins and no net moment, has a gap that is 0.24 eV wider.", "An order of the f orbitals shifts atoms by up to 0.07 Å, which is averaged out in the structure that is given. Before that averaging, Pu has 6 O (2 at 1.93, 2 at 2.10 and 2 at 2.15 Å).", "Occupations of the f shells' natural orbitals, out of 1 for each spin, with U = 1 eV on Pu: Pu, majority 0.99, 0.97, 0.56, 0.36, 0.30, 0.25, 0.24 and minority 0.35, 0.25, 0.23, 0.15 × 2, 0.08, 0.00. These 5f orbitals are found without spin–orbit coupling, which would mix them, so the real states are combinations of them.", "The electrons with a U may settle in several states, and this is the lowest that a search found in this cell. The orbitals with a U have less symmetry than the starting structure, and the atoms were free to follow.", "Whether the band gap is direct is left open, since the calculated cell is nearly 4 copies of a smaller one, whose bands it folds together."]}, "run_times": {"relaxation_and_ground_state": ["The learned potential PET-OMat, first guess at the structure, which DFT may not use (20 atoms): 6 s on 4 vCPUs (AMD EPYC).", "r²SCAN+U single point, 7 runs (20 atoms): from 14 s to 2.0 min (both of those: 3×3×3 k-mesh, spin-polarised) on 4 vCPUs (Intel Xeon), summing to 5.8 min.", "r²SCAN+U single point, 10 runs (spin-polarised): from 19 s (20 atoms, 4×4×4 k-mesh, light settings) to 6.0 min (80 atoms, 16 k-points, light settings) on 16 vCPUs, summing to 20 min.", "r²SCAN+U search for the lowest filling of the orbitals, 3 runs (20 atoms, 2×2×2 k-mesh, spin-polarised, light settings): 38 s to 9.3 min each on 4 vCPUs, summing to 11 min.", "r²SCAN+U relaxation, 6 runs (spin-polarised): from 58 s (20 atoms, 4×4×4 k-mesh, 4 steps) to 21 min (40 atoms, 80 k-points, 10 steps) on 16 vCPUs, summing to 31 min.", "r²SCAN+U single point with band energies, 3 runs (20 atoms, spin-polarised): from 25 s (54 k-points, bands at 15 k-points) to 51 s (160 k-points, bands at 11 k-points) on 16 vCPUs, summing to 1.9 min.", "r²SCAN+U+SOC single point with band energies (20 atoms, 54 k-points, bands at 15 k-points): 11 min on 16 vCPUs (Intel Xeon).", "Together these used 18 vCPU-hours."]}}